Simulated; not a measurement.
{"material": "Pb on InAs(110)", "family": "semiconductors under one contact", "design": {"semiconductor": "InAs", "face": "(110)", "contact": "Pb"}, "name": "Pb on InAs(110)", "semiconductor": "InAs", "semiconductor_face": "(110)", "contact": "Pb", "contact_structure": "fcc", "contact_space_group": "Fm-3m", "spin": "none, so any magnetic order is left out", "terminating_element": null, "segregated_element": null, "method": "Periodic cells of alternating semiconductor and contact, each with two interfaces and its own orientation of the contact, which takes the strain. The learned potential PET-MAD chose each cell's endings and arrangement. Our DFT code then relaxed all but the semiconductor's middle in r²SCAN (PAW, 480 eV). A barrier joins r²SCAN's Fermi level to the bulk's HSE06 band edges through the electrostatic potential in that middle, with spin–orbit coupling in the valence edge. It and the interface energy are means of the cell's two interfaces. The interface energy is against the bulk semiconductor and the strained contact, whose strain energy is the learned potential's, at the chemical potentials given, which are in the middle of any range that is left free, and against the pure element for any added atoms. That with no reservoir has each cell at the potentials that favour it least, of those that the two crystals allow. A relaxation has settled once its forces are under 0.12 eV/Å and the next step promises under 0.03 eV, or once they are under 0.35 eV/Å and two steps have gained under 0.03 eV.", "check_against_measurements": {"summary": "The calculated electron barriers were compared with 84 published values, for cleanly laid metals and a few silicides on 16 semiconductors, and their difference between two semiconductors under one contact was 0.42 eV off (root mean square), or 0.38 eV without two partly finished cases. Diamond, SiC, GaN and ZnO were then set aside, as their barriers had been 0.6 to 1.2 eV off in separate checks of changing the contact, and on the other eleven it was 0.30 eV off, against 0.58 eV for predicting none, with barriers that were 0.16 eV too low on average, and nearly 0.4 eV on ZnS, ZnTe and CdTe. The difference between two contacts on one III–V crystal was worse than predicting none, and so was that between two nitrides or other such compounds on Si or Ge. On Ge, counting a later comparison, six of the seven contacts that were calculated under 0.35 eV measure 0.49 to 0.60. The ordered alloys, InAs, GaSb, AlSb, AlP, BP, BAs, BeTe, CdSe, the polar faces of CdS, compound contacts on any of these but Si and Ge, hole barriers, interface energies and the effect of changing the face are unchecked.", "properties": {"electron barrier": {"bar": "missed, with an error in a change of 0.42 eV, against a bar of 0.40 and 1.50 for predicting no change, once two partly finished cases are counted", "least_change_taken_as_resolved": "0.45 eV"}}, "failed": {"a barrier's change between two contacts on one III–V crystal": "an error in a change of 0.22 eV, against a bar of 0.40 and 0.17 for predicting no change", "a barrier's change between two nitrides or other such compounds on Si or Ge": "an error in a change of 0.36 eV, against a bar of 0.40 and 0.26 for predicting no change"}}, "notes": ["arsenic's chemical potential is against its layers as r²SCAN relaxed them, which lie much further apart than in grey arsenic", "every interface is clean and at 0 K; the search lets the outer 3 to 4 Å of each crystal mix, which for a reactive metal can take up most or all of the contact, as that may be only 11 Å thick", "the search is short and can miss the lowest arrangement, and the barriers have no image lowering or band bending", "the k-mesh is shifted to leave out the zone's centre, so states at a band's very edge aren't sampled; a negative barrier means that the Fermi level lies in the band, and its size is rough", "VASP supplied the band edges' small steps from the k-mesh to the true extrema, and the spin–orbit shift"], "caution": "Some of these results are doubtful; see the notes after them.", "electron_barrier_eV": -0.2, "hole_barrier_eV": 0.45, "hse06_band_gap_eV": 0.25, "interface_energy_J_per_m2": 0.5, "interface_energy_with_no_reservoir_J_per_m2": 0.62, "values_are": "means over the cells", "cells_without_a_result": 0, "barrier_standard_error_eV": 0.1, "barrier_standard_error_is": "from the 0.14 eV by which such a contact's cells usually scatter", "chemical_potentials_against_the_elements_eV": {"In": -0.39, "As": -0.39, "Pb": 0.0}, "cells": [{"contact_face": "(110)", "contact_strains_percent": [-0.2, -0.2], "area_angstrom2": 52.8, "formula": "As26In24Pb23", "electron_barrier_eV": -0.2, "hole_barrier_eV": 0.45, "interface_energy_J_per_m2": 0.49, "k_mesh": [4, 4, 1], "largest_force_eV_per_angstrom": 0.107, "relaxation_settled": true, "thickest_mixed_layer_angstrom": 0.0, "contact_atoms": 23, "contact_atoms_over_3.6_angstrom_from_the_semiconductors": 15, "structure_from_the_learned_potential": {"lattice_angstrom": [[0.0, 6.108, 0.0], [-8.638, 0.0, 0.0], [-3.802, -0.178, 41.626]], "species": ["Pb", "Pb", "Pb", "Pb", "Pb", "Pb", "As", "As", "In", "As", "In", "As", "In", "As", "In", "As", "In", "In", "As", "In", "As", "In", "As", "In", "As", "In", "As", "In", "As", "In", "As", "In", "As", "In", "As", "In", "As", "In", "As", "In", "As", "As", "In", "As", "In", "In", "In", "As", "As", "As", "In", "As", "In", "In", "As", "As", "Pb", "Pb", "Pb", "Pb", "Pb", "Pb", "Pb", "Pb", "Pb", "Pb", "Pb", "Pb", "Pb", "Pb", "Pb", "Pb", "Pb"], "cartesian_positions_angstrom": [[-7.364, -0.117, -15.76], [-4.466, 1.589, -15.754], [-1.713, 2.942, -14.424], [-4.412, 4.665, -14.276], [-7.071, 2.902, -14.147], [-0.003, 5.753, -12.23], [-2.064, 1.564, -11.987], [-6.571, 1.508, -11.79], [-4.302, 0.161, -11.765], [-4.3, 4.555, -9.75], [-2.109, 3.042, -9.746], [-0.007, 4.619, -9.696], [-6.516, 3.079, -9.654], [-2.171, 1.535, -7.577], [-4.304, 6.082, -7.566], [-6.457, 1.513, -7.541], [-0.006, 0.035, -7.531], [-2.16, 3.054, -5.399], [-4.319, 4.581, -5.399], [-6.478, 3.054, -5.399], [0.0, 4.581, -5.399], [0.0, 0.0, -3.239], [-2.16, 1.527, -3.239], [-4.319, 0.0, -3.239], [-6.478, 1.527, -3.239], [-6.478, 3.054, -1.08], [0.0, 4.581, -1.08], [-2.16, 3.054, -1.08], [-4.319, 4.581, -1.08], [-4.319, 0.0, 1.08], [-6.478, 1.527, 1.08], [0.0, 0.0, 1.08], [-2.16, 1.527, 1.08], [-2.16, 3.054, 3.239], [-4.319, 4.581, 3.239], [-6.478, 3.054, 3.239], [0.0, 4.581, 3.239], [0.0, 0.0, 5.399], [-2.16, 1.527, 5.399], [-4.319, 0.0, 5.399], [-6.478, 1.527, 5.399], [-4.32, 4.572, 7.547], [-6.488, 3.058, 7.548], [-0.008, 4.58, 7.564], [-2.16, 3.051, 7.557], [-4.308, 6.12, 9.674], [-0.024, 6.112, 9.71], [-6.49, 1.508, 9.697], [-2.16, 1.55, 9.749], [-4.331, 4.532, 11.802], [-6.535, 3.052, 11.82], [-0.007, 4.634, 11.921], [-2.132, 3.05, 11.936], [-4.406, 0.076, 13.827], [-6.47, 1.713, 14.121], [-2.204, 1.53, 14.157], [-8.615, 5.975, 14.384], [-5.289, 3.823, 15.787], [-2.439, 2.589, 16.78], [-8.194, 4.422, 17.21], [-5.373, 0.81, 17.299], [-5.316, 3.698, 19.176], [-2.541, 5.802, 18.683], [-8.241, 1.407, 18.794], [-5.313, 0.642, 20.762], [-2.418, 2.626, 20.608], [-8.225, 4.602, 20.622], [-5.347, 3.634, 22.671], [-2.478, 5.724, 22.384], [-8.181, 1.531, 22.413], [-5.331, 0.659, 24.438], [-2.463, 2.631, 24.003], [-8.228, 4.602, 24.144]]}, "structure_relaxed_in_r2scan": {"lattice_angstrom": [[0.0, 6.108, 0.0], [-8.638, 0.0, 0.0], [-3.723, -0.223, 41.646]], "species": ["Pb", "Pb", "Pb", "Pb", "Pb", "Pb", "As", "As", "In", "As", "In", "As", "In", "As", "In", "As", "In", "In", "As", "In", "As", "In", "As", "In", "As", "In", "As", "In", "As", "In", "As", "In", "As", "In", "As", "In", "As", "In", "As", "In", "As", "As", "In", "As", "In", "In", "In", "As", "As", "As", "In", "As", "In", "In", "As", "As", "Pb", "Pb", "Pb", "Pb", "Pb", "Pb", "Pb", "Pb", "Pb", "Pb", "Pb", "Pb", "Pb", "Pb", "Pb", "Pb", "Pb"], "cartesian_positions_angstrom": [[-7.384, -0.01, -15.732], [-4.538, 1.647, -15.748], [-1.664, 2.776, -14.48], [-4.286, 4.658, -14.383], [-7.092, 3.009, -14.113], [-0.001, 5.761, -12.228], [-2.065, 1.544, -11.958], [-6.566, 1.513, -11.804], [-4.31, 0.132, -11.829], [-4.308, 4.558, -9.758], [-2.114, 3.045, -9.748], [-0.0, 4.61, -9.686], [-6.511, 3.064, -9.671], [-2.175, 1.531, -7.568], [-4.305, 6.075, -7.582], [-6.456, 1.51, -7.536], [-0.008, 0.031, -7.542], [-2.16, 3.054, -5.399], [-4.319, 4.581, -5.399], [-6.478, 3.054, -5.399], [0.0, 4.581, -5.399], [0.0, 0.0, -3.239], [-2.16, 1.527, -3.239], [-4.319, 0.0, -3.239], [-6.478, 1.527, -3.239], [-6.478, 3.054, -1.08], [0.0, 4.581, -1.08], [-2.16, 3.054, -1.08], [-4.319, 4.581, -1.08], [-4.319, 0.0, 1.08], [-6.478, 1.527, 1.08], [0.0, 0.0, 1.08], [-2.16, 1.527, 1.08], [-2.16, 3.054, 3.239], [-4.319, 4.581, 3.239], [-6.478, 3.054, 3.239], [0.0, 4.581, 3.239], [0.0, 0.0, 5.399], [-2.16, 1.527, 5.399], [-4.319, 0.0, 5.399], [-6.478, 1.527, 5.399], [-4.32, 4.576, 7.547], [-6.487, 3.058, 7.553], [-0.01, 4.581, 7.555], [-2.162, 3.05, 7.565], [-4.317, 6.112, 9.698], [-0.033, 6.11, 9.716], [-6.492, 1.505, 9.685], [-2.173, 1.547, 9.746], [-4.344, 4.563, 11.841], [-6.528, 3.038, 11.831], [-0.008, 4.62, 11.888], [-2.151, 3.063, 11.939], [-4.416, 0.09, 13.922], [-6.517, 1.705, 14.112], [-2.199, 1.558, 14.161], [-8.65, 5.939, 14.382], [-5.274, 3.761, 15.752], [-2.432, 2.538, 16.84], [-8.107, 4.532, 17.285], [-5.375, 0.686, 17.246], [-5.329, 3.629, 19.061], [-2.539, 5.789, 18.662], [-8.244, 1.481, 18.913], [-5.204, 0.607, 20.713], [-2.414, 2.696, 20.765], [-8.175, 4.634, 20.59], [-5.377, 3.676, 22.478], [-2.438, 5.7, 22.573], [-8.219, 1.56, 22.5], [-5.31, 0.66, 24.311], [-2.562, 2.65, 24.049], [-8.273, 4.573, 24.134]]}}, {"contact_face": "(100)", "contact_strains_percent": [5.9, -0.2], "area_angstrom2": 79.1, "formula": "As42In39Pb33", "electron_barrier_eV": -0.19, "hole_barrier_eV": 0.44, "interface_energy_J_per_m2": 0.52, "k_mesh": [4, 4, 1], "largest_force_eV_per_angstrom": 0.064, "relaxation_settled": true, "thickest_mixed_layer_angstrom": 0.0, "contact_atoms": 33, "contact_atoms_over_3.6_angstrom_from_the_semiconductors": 24, "structure_from_the_learned_potential": {"lattice_angstrom": [[4.319, 6.108, 0.0], [-8.638, 6.108, 0.0], [-4.18, 3.032, 43.475]], "species": ["Pb", "Pb", "Pb", "Pb", "Pb", "Pb", "Pb", "Pb", "Pb", "Pb", "As", "As", "As", "In", "In", "As", "As", "In", "In", "In", "As", "As", "As", "As", "In", "In", "In", "In", "As", "In", "As", "In", "As", "In", "As", "In", "As", "In", "As", "In", "As", "In", "As", "In", "As", "In", "As", "In", "As", "In", "As", "In", "As", "In", "As", "In", "As", "In", "As", "In", "As", "In", "As", "In", "As", "In", "As", "In", "As", "As", "In", "In", "In", "As", "As", "In", "As", "As", "In", "In", "As", "As", "In", "In", "In", "As", "As", "In", "As", "As", "As", "Pb", "Pb", "Pb", "Pb", "Pb", "Pb", "Pb", "Pb", "Pb", "Pb", "Pb", "Pb", "Pb", "Pb", "Pb", "Pb", "Pb", "Pb", "Pb", "Pb", "Pb", "Pb", "Pb"], "cartesian_positions_angstrom": [[-3.292, 4.979, -18.191], [1.595, 5.897, -18.185], [-1.396, 7.935, -18.296], [-0.424, 3.172, -18.149], [-4.055, 10.274, -18.01], [-6.374, 7.043, -17.851], [-0.538, 0.652, -15.875], [-3.717, 7.078, -15.853], [0.139, 7.074, -15.549], [-6.5, 8.885, -14.438], [-4.254, 4.732, -14.209], [0.003, 4.638, -14.144], [-4.364, 10.734, -14.091], [-2.113, 9.241, -14.045], [-2.172, 3.052, -14.002], [-2.137, 7.661, -11.891], [-6.481, 7.649, -11.92], [-0.001, 6.067, -11.868], [-4.316, 6.112, -11.901], [4.337, 6.084, -11.85], [2.166, 7.616, -11.85], [-4.308, 4.597, -9.731], [0.003, 4.567, -9.705], [-4.314, 10.674, -9.702], [2.164, 3.043, -9.73], [-2.143, 9.169, -9.703], [-2.164, 3.056, -9.691], [0.002, 6.107, -7.55], [-6.477, 7.634, -7.564], [-4.318, 6.111, -7.556], [-2.154, 7.632, -7.557], [-4.314, 12.214, -7.551], [2.162, 7.626, -7.55], [-2.16, 9.162, -5.399], [-4.319, 4.581, -5.399], [-6.478, 9.162, -5.399], [-4.319, 10.689, -5.399], [-2.16, 3.054, -5.399], [0.0, 4.581, -5.399], [-4.319, 6.108, -3.239], [-2.16, 7.635, -3.239], [-8.638, 6.108, -3.239], [-6.478, 7.635, -3.239], [0.0, 6.108, -3.239], [-2.16, 1.527, -3.239], [-2.16, 9.162, -1.08], [-4.319, 4.581, -1.08], [-6.478, 9.162, -1.08], [-4.319, 10.689, -1.08], [-2.16, 3.054, -1.08], [0.0, 4.581, -1.08], [-4.319, 6.108, 1.08], [-2.16, 7.635, 1.08], [-8.638, 6.108, 1.08], [-6.478, 7.635, 1.08], [0.0, 6.108, 1.08], [-2.16, 1.527, 1.08], [-2.16, 9.162, 3.239], [-4.319, 4.581, 3.239], [-6.478, 9.162, 3.239], [-4.319, 10.689, 3.239], [-2.16, 3.054, 3.239], [0.0, 4.581, 3.239], [-4.319, 6.108, 5.399], [-2.16, 7.635, 5.399], [-8.638, 6.108, 5.399], [-6.478, 7.635, 5.399], [0.0, 6.108, 5.399], [-2.16, 1.527, 5.399], [-4.32, 10.682, 7.548], [-6.484, 9.166, 7.55], [-2.161, 9.159, 7.551], [-2.163, 3.059, 7.555], [-4.325, 4.579, 7.561], [-0.001, 4.584, 7.566], [4.31, 6.122, 9.685], [-2.169, 7.61, 9.693], [-6.484, 7.637, 9.709], [-4.335, 6.099, 9.728], [0.006, 6.109, 9.732], [-2.162, 1.538, 9.721], [-4.324, 10.687, 11.842], [-2.168, 9.13, 11.836], [-6.504, 9.151, 11.869], [-2.155, 3.065, 11.877], [-4.338, 4.57, 11.897], [-0.001, 4.624, 11.931], [-4.308, 12.236, 13.99], [-2.249, 7.658, 14.058], [-6.442, 7.69, 14.12], [-2.128, 1.636, 14.141], [-0.01, 5.948, 14.417], [-4.354, 5.8, 14.4], [2.62, 3.868, 15.694], [-2.718, 9.804, 15.779], [-1.994, 3.676, 16.085], [-4.855, 8.624, 18.316], [-2.061, 6.692, 18.197], [-7.352, 5.538, 18.47], [-1.452, 1.406, 18.265], [-4.549, 3.354, 18.074], [0.58, 4.357, 18.212], [-5.516, 11.032, 20.632], [-2.454, 9.073, 20.675], [0.405, 7.077, 20.472], [-7.627, 8.111, 20.57], [-4.654, 5.878, 20.38], [-1.937, 3.896, 20.503], [-5.103, 8.471, 22.902], [-2.089, 6.41, 23.15], [0.536, 4.376, 23.064], [-7.239, 5.38, 23.097], [-4.313, 3.566, 23.084], [-1.437, 1.559, 23.16]]}, "structure_relaxed_in_r2scan": {"lattice_angstrom": [[4.319, 6.108, 0.0], [-8.638, 6.108, 0.0], [-4.176, 3.079, 43.465]], "species": ["Pb", "Pb", "Pb", "Pb", "Pb", "Pb", "Pb", "Pb", "Pb", "Pb", "As", "As", "As", "In", "In", "As", "As", "In", "In", "In", "As", "As", "As", "As", "In", "In", "In", "In", "As", "In", "As", "In", "As", "In", "As", "In", "As", "In", "As", "In", "As", "In", "As", "In", "As", "In", "As", "In", "As", "In", "As", "In", "As", "In", "As", "In", "As", "In", "As", "In", "As", "In", "As", "In", "As", "In", "As", "In", "As", "As", "In", "In", "In", "As", "As", "In", "As", "As", "In", "In", "As", "As", "In", "In", "In", "As", "As", "In", "As", "As", "As", "Pb", "Pb", "Pb", "Pb", "Pb", "Pb", "Pb", "Pb", "Pb", "Pb", "Pb", "Pb", "Pb", "Pb", "Pb", "Pb", "Pb", "Pb", "Pb", "Pb", "Pb", "Pb", "Pb"], "cartesian_positions_angstrom": [[-3.405, 4.792, -18.127], [1.554, 5.895, -18.149], [-1.38, 7.796, -18.436], [-0.36, 3.268, -17.972], [-4.139, 10.153, -18.028], [-6.42, 7.057, -17.819], [-0.512, 0.525, -15.942], [-3.635, 7.129, -15.947], [0.053, 7.168, -15.537], [-6.51, 8.939, -14.471], [-4.279, 4.766, -14.265], [-0.018, 4.692, -14.167], [-4.352, 10.733, -14.06], [-2.106, 9.244, -14.04], [-2.176, 3.121, -13.998], [-2.151, 7.668, -11.872], [-6.479, 7.662, -11.933], [-0.008, 6.078, -11.875], [-4.321, 6.109, -11.927], [4.347, 6.095, -11.835], [2.168, 7.628, -11.863], [-4.312, 4.596, -9.741], [0.008, 4.57, -9.71], [-4.319, 10.675, -9.686], [2.166, 3.032, -9.745], [-2.149, 9.166, -9.702], [-2.162, 3.058, -9.71], [0.006, 6.105, -7.556], [-6.474, 7.638, -7.564], [-4.317, 6.107, -7.564], [-2.152, 7.632, -7.552], [-4.313, 12.219, -7.548], [2.163, 7.637, -7.555], [-2.16, 9.162, -5.399], [-4.319, 4.581, -5.399], [-6.478, 9.162, -5.399], [-4.319, 10.689, -5.399], [-2.16, 3.054, -5.399], [0.0, 4.581, -5.399], [-4.319, 6.108, -3.239], [-2.16, 7.635, -3.239], [-8.638, 6.108, -3.239], [-6.478, 7.635, -3.239], [0.0, 6.108, -3.239], [-2.16, 1.527, -3.239], [-2.16, 9.162, -1.08], [-4.319, 4.581, -1.08], [-6.478, 9.162, -1.08], [-4.319, 10.689, -1.08], [-2.16, 3.054, -1.08], [0.0, 4.581, -1.08], [-4.319, 6.108, 1.08], [-2.16, 7.635, 1.08], [-8.638, 6.108, 1.08], [-6.478, 7.635, 1.08], [0.0, 6.108, 1.08], [-2.16, 1.527, 1.08], [-2.16, 9.162, 3.239], [-4.319, 4.581, 3.239], [-6.478, 9.162, 3.239], [-4.319, 10.689, 3.239], [-2.16, 3.054, 3.239], [0.0, 4.581, 3.239], [-4.319, 6.108, 5.399], [-2.16, 7.635, 5.399], [-8.638, 6.108, 5.399], [-6.478, 7.635, 5.399], [0.0, 6.108, 5.399], [-2.16, 1.527, 5.399], [-4.312, 10.695, 7.556], [-6.477, 9.168, 7.557], [-2.151, 9.166, 7.547], [-2.158, 3.067, 7.554], [-4.319, 4.596, 7.571], [0.007, 4.593, 7.57], [4.323, 6.136, 9.697], [-2.159, 7.623, 9.682], [-6.468, 7.656, 9.729], [-4.321, 6.103, 9.755], [0.014, 6.111, 9.745], [-2.155, 1.548, 9.715], [-4.308, 10.721, 11.855], [-2.142, 9.162, 11.816], [-6.495, 9.175, 11.898], [-2.135, 3.097, 11.864], [-4.32, 4.605, 11.932], [0.014, 4.66, 11.95], [-4.302, 12.361, 13.958], [-2.254, 7.651, 13.988], [-6.415, 7.737, 14.168], [-2.135, 1.695, 14.151], [-0.011, 6.003, 14.468], [-4.332, 5.826, 14.487], [2.732, 3.971, 15.685], [-2.602, 9.695, 15.828], [-1.832, 3.633, 16.194], [-4.815, 8.632, 18.318], [-2.001, 6.792, 17.981], [-7.463, 5.617, 18.408], [-1.787, 1.067, 18.194], [-4.478, 3.292, 18.015], [0.713, 4.314, 18.19], [-5.468, 11.056, 20.797], [-2.517, 9.164, 20.723], [0.212, 7.047, 20.537], [-7.726, 8.067, 20.549], [-4.683, 5.802, 20.217], [-2.002, 3.721, 20.468], [-5.214, 8.324, 22.844], [-2.146, 6.397, 23.166], [0.445, 4.23, 23.049], [-7.119, 5.407, 23.076], [-4.28, 3.6, 23.096], [-1.525, 1.532, 23.203]]}}], "notes_on_the_results": {"notes": ["at electron barriers under 0.11 eV the Fermi level is inside r²SCAN's own conduction band, whose electrons may hold the barrier up", "the search could add or remove atoms at the chemical potentials given, as if from a reservoir, and the interface energy includes what that gained; had the two crystals been their only source, with pure elements left over, the same cells would give 0.62 J/m², or less if those elements reacted in turn"]}, "run_times": ["structure search with the learned potential PET-MAD, 2 runs (73 to 114 atoms): 454 to 541 s each on 16 vCPUs (AMD EPYC).", "r²SCAN relaxation in our DFT code, 2 runs (73 to 114 atoms): 103 to 200 s each on 16 vCPUs (AMD EPYC, Intel Xeon).", "r²SCAN single point in our DFT code (73 atoms): 248 s on 16 vCPUs (AMD EPYC).", "r²SCAN single point in our DFT code (114 atoms): 103 s on 60 vCPUs (AMD EPYC)."]}